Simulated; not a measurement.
{"material": "amorphous SiO₂/largely crystalline HfO₂ with an oxide layer of 50% Po and 50% Ti", "family": "dipole layers between amorphous silica and largely crystalline hafnia", "design": {"dopant": "Po", "codopant": "Ti", "share": 50}, "added_cations_1e14_per_cm2": {"Po": 3.63, "Ti": 3.63}, "method": "Learned potentials made this structure. NEP89 quenched the two films, and PET-MAD relaxed them, and then, with every mass set to 25 u, melted the middle of the stack at 5000 K, held it at 3200 K for 4.5 ps, cooled it to 1400 K in 9 ps and then to 100 K, and relaxed it. r²SCAN at 500 eV (PAW, Γ point, dipole correction) then relaxed it for up to 12 steps, towards 0.12 eV/Å. Atoms tagged 0 stayed where the potentials put them, and those tagged 2 moved as one body. The undoped stacks' and crystalline oxides' values were calculated beforehand in the DFT code, with the same PAW files. A threshold shift is the vacuum step of a blank, which is the same stack with a layer of HfO₂, less this stack's.", "check_against_measurements": "This method missed its check: for six elements, differences between mean shifts were 0.32 V off, where 0.25 was allowed and predicting no change gives 0.44. That supports a large change's direction, and not its size. The other quantities are unchecked. No measured shift was compared for Po. Measured with Ti alone, in other stacks: about +0.25 V for 1 nm of its oxide (Maeng et al., Applied Physics Letters 96, 082905, 2010).", "limits": "There is no silicon channel, gate metal or fixed charge, and the layer was put at the interface by hand. The potentials have no explicit long-range electrostatics. PET-MAD's energies favour large dipoles more than r²SCAN's do, so it probably exaggerates differences between layers. The slab's free faces can set its gap. The melt's height is fixed by an assumed volume for each oxide, which the added thickness mostly repeats.", "note": "This is one small glass. Its step scatters from glass to glass by 0.6 to 1.2 V, depending on the layer, so only the mean of many is a prediction. A state's shares are as the DFT code divides it among the atoms, and another division would give other shares.", "zero_of_the_shifts": "The blank only adds HfO₂ to HfO₂, which should shift nothing, yet its vacuum step lies 0.26 ± 0.05 V from that of the stack with no layer, for an unknown cause. So the zero of these shifts is unsure by about that much, and those from the blank were mostly more negative than the measured ones.", "threshold_shift_of_all_cells_V": {"mean": -0.823, "standard_error": 0.069, "cells": 125, "mean_from_the_stack_with_no_layer": -0.55}, "r2SCAN": {"vacuum_step_hafnia_less_silica_eV": -0.939, "slab_gap_eV": 2.859, "highest_filled_state_shares": {"Si": 0.0, "O": 0.94, "Hf": 0.05, "Po": 0.0, "Ti": 0.01}, "lowest_empty_state_shares": {"Si": 0.01, "O": 0.2, "Hf": 0.02, "Po": 0.07, "Ti": 0.7}, "threshold_shift_V": -0.902, "largest_force_left_eV_per_angstrom": 0.11, "dopants": {"Po": {"effective_coordination_number": 4.11, "oxygen_bond_angstrom": 2.104, "share_of_its_oxygens_on_Si": 0.59, "share_of_its_oxygens_on_Hf": 0.24}, "Ti": {"effective_coordination_number": 4.8, "oxygen_bond_angstrom": 1.901, "share_of_its_oxygens_on_Si": 0.11, "share_of_its_oxygens_on_Hf": 0.67}}, "Si_O_Si_bridges": 42, "oxygens_on_one_Si": 13, "O_O_bonds": 0}, "structure_from_the_learned_potentials": {"cell_angstrom": [10.5, 10.5, 29.0], "elements": "Si O O O O Si Si O O O Si O Si O O Si Si O Si Si O O O O O O O Si O O Si O O O O O O O Si O Si Si O O Si O Si O O O O Si O O O O Si O O O Si O O Si O O Si O O Si Si Si O O O O Hf O O Hf Hf O O O O O Hf O O O O O Hf O O O Hf O O O O O O Hf O O Hf Hf Hf O O O O O Hf O O Hf Hf Hf O O Hf O O Hf O O O O Hf Hf O O Hf O Hf O Hf Hf O Hf Hf O Po O Po O O O O O O Ti O Ti Ti O O O Po O Ti O O O O Po", "tags": "111110100100100011010101010011010011110010011010100100100001111001011011112111211211121112121122212211112122121221111112222221212122112222122222111111111111111111111111", "positions_angstrom": [[10.172, 3.265, 11.947], [7.516, 9.57, 12.463], [3.252, 9.978, 10.945], [9.977, 8.594, 14.229], [6.569, 1.641, 13.055], [1.683, 9.349, 5.801], [0.376, 6.875, 10.178], [3.358, 4.165, 8.396], [4.925, 0.256, 5.558], [9.354, 6.63, 10.721], [9.61, 0.079, 5.985], [5.833, 0.377, 8.025], [4.296, 0.748, 10.815], [0.012, 7.313, 8.677], [5.95, 8.423, 5.229], [5.747, 9.278, 8.295], [8.442, 2.114, 9.897], [4.279, 1.544, 12.217], [7.364, 8.308, 6.073], [7.342, 2.885, 12.367], [2.105, 6.207, 7.644], [5.728, 10.482, 14.514], [8.967, 1.576, 5.807], [3.463, 0.545, 14.341], [4.511, 8.769, 7.35], [7.828, 8.598, 10.066], [7.072, 8.589, 7.656], [4.584, 9.181, 5.755], [7.26, 2.885, 10.739], [5.849, 0.164, 10.655], [1.116, 0.447, 8.106], [6.833, 4.285, 12.963], [8.209, 4.13, 6.497], [3.106, 8.949, 5.078], [1.272, 8.033, 10.881], [4.69, 7.404, 11.847], [6.57, 5.127, 15.569], [8.417, 0.572, 10.383], [8.014, 2.541, 6.729], [8.266, 6.064, 8.398], [8.015, 6.962, 9.791], [0.682, 6.831, 7.272], [0.907, 7.991, 6.194], [1.026, 10.049, 12.42], [7.355, 9.951, 10.922], [1.533, 2.036, 8.091], [0.716, 9.639, 13.972], [8.243, 2.182, 8.301], [1.408, 5.555, 10.056], [2.145, 10.183, 7.113], [6.48, 2.259, 6.321], [1.663, 9.639, 10.973], [10.131, 0.107, 7.542], [10.202, 5.732, 6.616], [6.578, 6.352, 10.295], [7.892, 6.78, 5.904], [8.597, 5.654, 6.848], [3.987, 2.076, 7.131], [8.492, 9.428, 5.665], [1.227, 3.007, 12.367], [4.886, 1.269, 13.722], [3.926, 6.25, 9.653], [9.839, 2.852, 10.395], [5.31, 1.259, 6.762], [0.48, 10.253, 5.107], [3.701, 1.773, 9.658], [3.064, 2.584, 8.329], [1.09, 10.397, 9.645], [5.275, 8.512, 9.616], [2.675, 5.5, 8.964], [5.122, 7.086, 10.332], [5.086, 7.032, 13.353], [2.91, 7.884, 19.044], [0.844, 5.83, 14.896], [1.984, 9.257, 22.109], [4.92, 2.646, 14.637], [9.004, 4.137, 19.576], [6.505, 0.452, 18.058], [8.982, 9.257, 22.107], [0.364, 1.073, 16.728], [1.559, 9.288, 18.989], [3.734, 8.931, 23.921], [0.43, 7.83, 19.802], [3.709, 0.111, 20.145], [1.828, 0.868, 18.168], [1.979, 1.285, 21.907], [8.834, 7.625, 19.796], [0.216, 5.154, 20.34], [1.177, 6.381, 17.386], [5.483, 4.006, 22.107], [7.088, 7.952, 20.656], [8.984, 4.009, 22.111], [5.396, 1.194, 19.75], [3.836, 4.573, 16.626], [3.732, 1.238, 23.861], [0.232, 6.49, 23.872], [3.734, 10.37, 22.391], [9.07, 5.969, 18.585], [7.233, 6.489, 23.867], [1.984, 4.009, 22.106], [0.442, 0.095, 20.265], [5.545, 2.645, 18.152], [2.18, 4.281, 18.539], [5.857, 6.655, 19.857], [0.236, 3.679, 23.92], [0.661, 2.984, 16.495], [5.483, 7.785, 23.497], [0.232, 10.372, 22.392], [4.275, 4.147, 18.605], [7.232, 3.68, 23.922], [2.635, 4.01, 14.624], [0.232, 8.933, 23.92], [8.981, 1.286, 21.91], [7.253, 5.215, 20.328], [1.8, 6.217, 19.499], [5.797, 5.456, 18.177], [8.142, 3.977, 17.61], [1.853, 1.926, 19.899], [8.939, 0.809, 19.727], [8.982, 7.786, 23.498], [8.984, 6.537, 21.913], [3.734, 6.489, 23.869], [5.482, 2.534, 23.497], [5.48, 1.284, 21.911], [0.232, 1.239, 23.864], [1.735, 4.605, 16.474], [7.231, 8.93, 23.922], [7.097, 0.182, 20.419], [5.481, 6.532, 21.914], [10.447, 2.591, 19.735], [8.983, 2.534, 23.496], [1.982, 7.786, 23.501], [8.768, 9.393, 18.881], [10.131, 4.839, 12.48], [0.233, 5.124, 22.398], [5.484, 9.256, 22.105], [3.734, 5.123, 22.396], [7.234, 1.238, 23.868], [0.174, 7.581, 15.917], [7.234, 5.121, 22.395], [1.982, 6.537, 21.916], [1.983, 2.534, 23.493], [7.234, 10.372, 22.394], [3.733, 3.68, 23.921], [7.818, 0.151, 14.301], [4.346, 8.017, 14.358], [3.844, 9.473, 15.616], [6.71, 7.104, 13.533], [9.142, 1.242, 17.683], [1.819, 8.706, 14.784], [3.767, 2.675, 19.966], [0.636, 9.196, 17.189], [4.471, 5.557, 13.636], [7.574, 5.755, 17.323], [0.36, 0.482, 14.832], [4.697, 4.334, 14.99], [7.07, 9.248, 17.51], [3.892, 5.558, 20.127], [8.781, 6.613, 16.037], [5.452, 8.782, 16.904], [1.699, 4.979, 13.091], [7.771, 2.479, 19.599], [7.341, 2.182, 17.439], [7.192, 7.435, 18.273], [7.992, 9.423, 16.003], [8.922, 2.593, 12.784], [7.427, 1.885, 15.735], [7.969, 5.651, 14.113]]}, "structure_after_r2SCAN": {"cell_angstrom": [10.5, 10.5, 29.0], "elements": "Si O O O O Si Si O O O Si O Si O O Si Si O Si Si O O O O O O O Si O O Si O O O O O O O Si O Si Si O O Si O Si O O O O Si O O O O Si O O O Si O O Si O O Si O O Si Si Si O O O O Hf O O Hf Hf O O O O O Hf O O O O O Hf O O O Hf O O O O O O Hf O O Hf Hf Hf O O O O O Hf O O Hf Hf Hf O O Hf O O Hf O O O O Hf Hf O O Hf O Hf O Hf Hf O Hf Hf O Po O Po O O O O O O Ti O Ti Ti O O O Po O Ti O O O O Po", "tags": "111110100100100011010101010011010011110010011010100100100001111001011011112111211211121112121122212211112122121221111112222221212122112222122222111111111111111111111111", "positions_angstrom": [[10.214, 3.268, 11.931], [7.597, 9.606, 12.439], [3.282, 9.962, 10.914], [10.043, 8.393, 14.121], [6.603, 1.686, 13.02], [1.683, 9.349, 5.801], [0.382, 6.864, 10.171], [3.358, 4.165, 8.396], [4.925, 0.256, 5.558], [9.361, 6.622, 10.72], [9.61, 0.079, 5.985], [5.833, 0.377, 8.025], [4.32, 0.741, 10.813], [0.012, 7.313, 8.677], [5.95, 8.423, 5.229], [5.747, 9.278, 8.295], [8.469, 2.128, 9.889], [4.288, 1.499, 12.234], [7.364, 8.308, 6.073], [7.397, 2.916, 12.354], [2.105, 6.207, 7.644], [5.8, 10.489, 14.462], [8.967, 1.576, 5.807], [3.53, 0.609, 14.457], [4.511, 8.769, 7.35], [7.848, 8.601, 10.049], [7.072, 8.589, 7.656], [4.584, 9.181, 5.755], [7.301, 2.913, 10.725], [5.876, 0.163, 10.638], [1.116, 0.447, 8.106], [6.958, 4.345, 12.921], [8.209, 4.13, 6.497], [3.106, 8.949, 5.078], [1.317, 8.003, 10.849], [4.67, 7.407, 11.817], [6.642, 5.179, 15.476], [8.449, 0.584, 10.356], [8.014, 2.541, 6.729], [8.266, 6.064, 8.398], [8.024, 6.969, 9.785], [0.682, 6.831, 7.272], [0.907, 7.991, 6.194], [1.055, 9.996, 12.389], [7.393, 9.963, 10.904], [1.533, 2.036, 8.091], [0.712, 9.518, 13.912], [8.243, 2.182, 8.301], [1.405, 5.537, 10.048], [2.145, 10.183, 7.113], [6.48, 2.259, 6.321], [1.698, 9.613, 10.944], [10.131, 0.107, 7.542], [10.202, 5.732, 6.616], [6.588, 6.358, 10.296], [7.892, 6.78, 5.904], [8.597, 5.654, 6.848], [3.987, 2.076, 7.131], [8.492, 9.428, 5.665], [1.275, 3.007, 12.331], [4.938, 1.28, 13.734], [3.932, 6.249, 9.637], [9.869, 2.867, 10.374], [5.31, 1.259, 6.762], [0.48, 10.253, 5.107], [3.714, 1.778, 9.664], [3.064, 2.584, 8.329], [1.103, 10.379, 9.634], [5.284, 8.511, 9.612], [2.675, 5.5, 8.964], [5.128, 7.085, 10.316], [5.101, 7.077, 13.322], [2.994, 7.807, 18.946], [0.914, 5.755, 14.826], [2.018, 9.214, 21.97], [5.023, 2.678, 14.624], [9.025, 4.109, 19.486], [6.575, 0.434, 17.909], [9.016, 9.214, 21.969], [0.411, 0.977, 16.641], [1.7, 9.275, 18.954], [3.768, 8.887, 23.783], [0.509, 7.806, 19.69], [3.752, -0.003, 19.986], [1.895, 0.852, 18.063], [2.013, 1.241, 21.769], [8.893, 7.584, 19.711], [0.245, 5.127, 20.204], [1.242, 6.277, 17.306], [5.517, 3.962, 21.969], [7.135, 7.912, 20.535], [9.018, 3.965, 21.972], [5.423, 1.12, 19.622], [3.879, 4.568, 16.573], [3.766, 1.194, 23.723], [0.266, 6.447, 23.733], [3.768, 10.326, 22.252], [9.111, 5.939, 18.475], [7.267, 6.445, 23.728], [2.018, 3.965, 21.967], [0.481, 0.075, 20.13], [5.594, 2.604, 18.039], [2.208, 4.129, 18.467], [5.879, 6.646, 19.734], [0.269, 3.636, 23.782], [0.715, 2.88, 16.341], [5.516, 7.741, 23.359], [0.266, 10.328, 22.253], [4.318, 4.082, 18.534], [7.265, 3.636, 23.784], [2.716, 3.963, 14.546], [0.266, 8.889, 23.782], [9.014, 1.242, 21.772], [7.28, 5.183, 20.192], [1.844, 6.17, 19.405], [5.842, 5.411, 18.072], [8.191, 3.947, 17.508], [1.864, 1.955, 19.769], [8.98, 0.759, 19.613], [9.016, 7.742, 23.359], [9.018, 6.493, 21.775], [3.768, 6.445, 23.731], [5.516, 2.49, 23.358], [5.514, 1.24, 21.772], [0.266, 1.195, 23.725], [1.79, 4.497, 16.392], [7.265, 8.887, 23.783], [7.129, 0.13, 20.275], [5.514, 6.488, 21.775], [10.456, 2.568, 19.62], [9.017, 2.49, 23.358], [2.016, 7.742, 23.362], [8.802, 9.344, 18.765], [10.174, 4.838, 12.473], [0.267, 5.08, 22.26], [5.518, 9.212, 21.966], [3.768, 5.079, 22.257], [7.267, 1.194, 23.729], [0.272, 7.518, 15.886], [7.267, 5.077, 22.257], [2.015, 6.493, 21.778], [2.017, 2.49, 23.354], [7.268, 10.328, 22.255], [3.766, 3.636, 23.782], [7.861, 0.204, 14.257], [4.341, 8.059, 14.309], [3.886, 9.462, 15.62], [6.714, 7.194, 13.496], [9.205, 1.193, 17.573], [1.856, 8.68, 14.766], [3.831, 2.596, 19.871], [0.749, 9.146, 17.142], [4.517, 5.589, 13.613], [7.611, 5.728, 17.242], [0.249, 0.347, 14.75], [4.771, 4.364, 14.964], [7.139, 9.222, 17.412], [3.921, 5.488, 20.016], [8.858, 6.57, 15.945], [5.472, 8.771, 16.844], [1.752, 4.938, 13.056], [7.811, 2.43, 19.46], [7.396, 2.168, 17.351], [7.235, 7.406, 18.153], [8.034, 9.391, 15.882], [8.974, 2.564, 12.756], [7.533, 1.902, 15.628], [8.018, 5.781, 14.026]]}, "run_times": ["melt and quench of 2 cells with the learned potential PET-MAD, 64 runs (168 atoms): 2,137 to 4,847 s each on 4 vCPUs (AMD EPYC, Intel Xeon).", "r²SCAN relaxation, 127 runs (168 atoms): 443 to 2,405 s each on 16 vCPUs (AMD EPYC, Intel Xeon).", "HSE06 single point, 4 runs (168 atoms): 873 to 1,854 s each on 16 vCPUs (AMD EPYC, Intel Xeon)."]}